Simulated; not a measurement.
{"formula": "C24H28B2CaN16O2", "space_group": "P-1", "property": "surface energy and band edges", "of": {"face": "(1 -1 1)", "termination": "H (out of CH2), with CN (out of C2H2N) at 0.88 Å, H at 1.98 Å, C2H2N at 2.19 Å, CH2 (out of C2H2N) at 2.54 Å, H at 2.71 Å, C2N at 2.97 Å, H at 3.14 Å, CH (out of CH2) at 3.33 Å and HO at 3.59 Å beneath it as cut"}, "method": {"name": "r²SCAN+rVV10 on a slab, with HSE06 for the band edges that are marked so", "program": "dft", "known_error": "In our tests on ten faces, ionisation energies were on average 0.4 eV off in HSE06 and 0.8 in r²SCAN, and up to 1.1 and 1.7 too low (MgO), and seven faces' affinities 0.3 and 0.4 eV off on average, and up to 0.9 and 1.2; the surface energy is untested."}, "notes": ["The band edges are the crystal's own, and leave out the face's states in the gap.", "Layers, chains or molecules can stay where the learned potential left them, with forces under the limit, so the outer atoms' moves are unsure.", "The cut isn't flat, but goes round some atoms.", "The slab is bare and stoichiometric. A learned potential (PET-OMat) chose its cut and starting positions, from which r²SCAN+rVV10 relaxed it, with its middle held. A reconstruction may have been missed.", "The remaining notes are on the crystal's structure and ground state.", "The gap in r²SCAN+rVV10 is typically 20 to 30% too narrow, by our tests."], "values": {"surface_energy_J_per_m2": 0.27, "ionisation_energy_eV": 6.62, "electron_affinity_eV": 2.03, "ionisation_energy_hse06_eV": 7.06, "electron_affinity_hse06_eV": 1.59, "gap_at_face_eV": 3.76, "filled_surface_states_above_valence_top_eV": 0.83, "tensile_surface_stress_averaged_over_directions_N_per_m": 0.0, "outer_atoms_move_out_from_slab_middle_A": {"H": 0.0}}, "structure": {"cell": {"a": 9.203, "b": 9.581, "c": 10.217, "alpha": 94.24, "beta": 107.75, "gamma": 117.26}, "sites": [["Ca", "1a", 0, 0, 0], ["B", "2i", 0.2664, 0.6263, 0.3531], ["C", "2i", 0.0096, 0.1835, 0.3107], ["C", "2i", 0.0502, 0.439, 0.8071], ["C", "2i", 0.0602, 0.3374, 0.3753], ["C", "2i", 0.117, 0.3548, 0.8815], ["C", "2i", 0.1652, 0.7991, 0.2084], ["C", "2i", 0.21, 0.3465, 0.2436], ["C", "2i", 0.2944, 0.2286, 0.6655], ["C", "2i", 0.3212, 0.8466, 0.5574], ["C", "2i", 0.3705, 0.6559, 0.6249], ["C", "2i", 0.3858, 0.8782, 0.7023], ["C", "2i", 0.3976, 0.2597, 0.587], ["C", "2i", 0.4455, 0.7038, 0.1912], ["O", "2i", 0.29, 0.1386, 0.0167], ["N", "2i", 0.0192, 0.7949, 0.1284], ["N", "2i", 0.1047, 0.1902, 0.2281], ["N", "2i", 0.1315, 0.6601, 0.2502], ["N", "2i", 0.1891, 0.4419, 0.3321], ["N", "2i", 0.3102, 0.7028, 0.5078], ["N", "2i", 0.3941, 0.2515, 0.8047], ["N", "2i", 0.4168, 0.7582, 0.7439], ["N", "2i", 0.4355, 0.6976, 0.3206], ["H", "2i", 0.016, 0.3807, 0.4468], ["H", "2i", 0.089, 0.9304, 0.6825], ["H", "2i", 0.1157, 0.5585, 0.7906], ["H", "2i", 0.1564, 0.1928, 0.631], ["H", "2i", 0.2534, 0.3909, 0.9388], ["H", "2i", 0.2807, 0.9115, 0.4868], ["H", "2i", 0.3015, 0.3943, 0.1912], ["H", "2i", 0.2976, 0.9007, 0.2385], ["H", "2i", 0.3255, 0.1809, 0.9387], ["H", "2i", 0.333, 0.6747, 0.0968], ["H", "2i", 0.3666, 0.2538, 0.4753], ["H", "2i", 0.3776, 0.5462, 0.6185], ["H", "2i", 0.4022, 0.1825, 0.1004], ["H", "2i", 0.408, 0.9771, 0.7787]], "relaxed_in": "r²SCAN+rVV10", "starting_structure": "a measured one from the Crystallography Open Database", "slab": {"atoms": 219, "thickness_A": 16.9, "surface_cell": {"a": 9.78, "b": 13.48, "gamma": 83.2}}}, "ground_state": {"method": "r²SCAN+rVV10", "program": "dft", "energy_above_hull_meV_per_atom": 175, "magnetic_order": "none"}, "notes_on_the_results": {"notes": ["The cut breaks 1.5 Ca–N (2.48 Å) bonds per nm², besides 1.5 H···N (1.74 Å) hydrogen bonds, for the two new faces together."]}, "run_times": {"this_property": ["The learned potential PET-OMat, first guess at the structure, which DFT may not use (73 atoms): 29 s on 4 vCPUs (Intel Xeon).", "The learned potential PET-OMat, screening and relaxations of candidate slabs, 6 runs: from 6 s (at most 128 atoms) to 11 min (at most 200 atoms, 9 faces) on 16 vCPUs, summing to 23 min.", "r²SCAN+rVV10 relaxation in a fixed cell, 6 runs (4 k-points, cell with vacuum): from 94 s (146 atoms, 8 steps) to 5.2 min (219 atoms, 14 steps) on 16 vCPUs (Intel Xeon), summing to 18 min.", "r²SCAN+rVV10 single point, 12 runs: from 16 s (73 atoms, 24 k-points) to 1.9 min (219 atoms, 6 k-points, cell with vacuum) on 16 vCPUs (Intel Xeon), summing to 12 min.", "r²SCAN+rVV10 single point with band energies, 5 runs: from 12 s (73 atoms, 8 k-points, bands at 1 k-point) to 4.4 min (219 atoms, 6 k-points, bands at 14 k-points, cell with vacuum) on 16 vCPUs, summing to 10 min.", "HSE06 single point with band energies (73 atoms, 8 k-points, bands at 1 k-point): 36 s on 32 vCPUs (Intel Xeon).", "HSE06 single point, 3 runs (146 atoms, cell with vacuum): from 2.4 min to 4.1 min (both of those: 2 k-points) on 16 vCPUs (Intel Xeon), summing to 10 min.", "Together these used 20 vCPU-hours.", "These runs were for 3 cuts of its faces together."]}}